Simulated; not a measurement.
{"formula": "Ti2V2Ir", "space_group": "I4/mmm", "property": "magnetic ground state among collinear orders", "method": {"name": "r²SCAN", "program": "dft", "known_error": "On metals of V to Ni other than oxides and halides in our tests, it told rightly whether a magnet has a net moment or is an antiferromagnet in 82 of 96, made strong magnets' net moments 14% too large on average, and gave moments to 13 of 22 that have no magnetic order. Its competing phases and elements may have used any of our builds. Put on one zero, their energies agreed within 0.13 meV per atom in nine of ten, but about one magnetic run in fifty ended in another state."}, "notes": ["The moments are spins alone, and a site's is that within a sphere whose radius is about 0.4 of its atom's shortest bond.", "The values with spin–orbit coupling rest on a further run, with no atom moved and the spins started along c. All the others leave it out.", "Plain r²SCAN's moments in the antiferromagnetic metals that we tested were about right where the measured ones are large, but 1 to 2 μB too high where those are about 2 μB or less. Plain r²SCAN also gives moments, small or large, to many metals that have no magnetic order."], "caution": "Some of these results are doubtful; see the notes after them.", "values": {"magnetic_order": "antiferromagnetic", "kind_of_order_is_decided_in_this_method": true, "net_moment_μB_per_formula_unit": 0.0, "site_moments_μB": {"Ti": [0.1, -0.1], "V": [0.85, -0.85]}, "with_spin_orbit": {"sizes_of_spin_moments_μB": {"V": 0.87}}, "without_it_on_the_same_k_points": {"sizes_of_spin_moments_μB": {"V": 0.87}}, "list_of_orders": [{"order": "the ground state's order (spins opposed in half of the V–V pairs at 2.54 Å and all at 6.40 Å)", "energy_meV_per_magnetic_atom": -5.1}, {"order": "spins opposed in half of the V–V pairs at 2.54 Å and none at 6.40 Å (0.6 μB on V)", "energy_meV_per_magnetic_atom": -3.4}, {"order": "no moments", "energy_meV_per_magnetic_atom": 0}]}, "structure": {"cell": {"a": 3.076, "c": 15.436}, "sites": [["Ti", "4e", 0, 0, 0.3975], ["V", "4e", 0, 0, 0.206], ["Ir", "2a", 0, 0, 0]], "relaxed_in": "r²SCAN", "starting_structure": "a calculated one from the Alexandria database"}, "ground_state": {"method": "r²SCAN", "program": "dft", "energy_above_hull_meV_per_atom": 54}, "notes_on_the_results": {"notes": ["By their coarse meshes of k-points, the list's energies can be several meV off.", "Spins are opposed in half of the V–V pairs at 2.56 Å and in all at 3.08 Å. DFT often gives a metal weak moments that the real one lacks, so this one's may not be real.", "This is the lowest state found from 11 collinear starts. The list's distances and energies, per V, are from rougher runs with fewer k-points, on the structure relaxed from parallel spins. With the two compared states relaxed and with the full k-points, this state lies 12.9 meV per V below the state without moments.", "In its magnetic order, a distortion strains the crystal by up to 0.6%, which is averaged out in the structure that is given."]}}